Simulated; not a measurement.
{"formula": "CaLaPd2Pt6B2", "space_group": "P6/mmm", "property": "plasma frequency and Fermi velocity", "method": {"name": "r²SCAN", "program": "The DFT code and BoltzTraP2 26.3.1", "known_error": "In our tests on 28 metals, its plasma frequencies missed the measured ones by 13% in the median and were mostly too high, most of all in the magnets Fe and FeSn, at 1.7 and 2.6 times the measured."}, "notes": ["BoltzTraP2 interpolated the bands from 231 irreducible k-points. The sums over the Fermi surface are at 300 K, without spin–orbit coupling. The plasma frequency is Drude's, unscreened. All electrons are taken to have one mean free path λ, which isn't calculated. Correlations that make electrons heavier are left out."], "values": {"plasma_frequency_eV": 4.03, "rms_fermi_velocity_1e5_m_per_s": 5.75, "resistivity_times_mean_free_path_1e-16_ohm_m2": 18.5, "lowest_plasma_frequency_eV": 3.66, "highest_plasma_frequency_eV": 4.67, "resistivity_times_mean_free_path_along_best_axis_1e-16_ohm_m2": 15.5, "resistivity_times_mean_free_path_along_worst_axis_1e-16_ohm_m2": 20.6}, "structure": {"cell": {"a": 5.487, "c": 7.627}, "sites": [["Ca", "1a", 0, 0, 0], ["La", "1b", 0, 0, 0.5], ["Pd", "2c", "1/3", "2/3", 0], ["Pt", "6i", 0.5, 0, 0.2997], ["B", "2d", "1/3", "2/3", 0.5]], "relaxed_in": "r²SCAN", "starting_structure": "a calculated one from the Open Quantum Materials Database"}, "ground_state": {"method": "r²SCAN", "program": "dft", "energy_above_hull_meV_per_atom": 33, "magnetic_order": "none"}, "notes_on_the_results": {"notes": ["The plasma frequency is 3.66 eV in the ab plane and 4.67 along c, with a root mean square of 4.03. On their own k-mesh, these sums have 0.31 states per eV and atom at the Fermi level.", "The resistivity times λ is 20.6 × 10⁻¹⁶ Ω m² in the ab plane and 15.5 along c, with a harmonic mean of 18.5."]}, "run_times": {"this_property": ["r²SCAN single point with band energies (12 atoms, 245 k-points, bands at 48 k-points): 25 s on 4 vCPUs (Intel Xeon).", "r²SCAN single point with band energies, 4 runs (12 atoms, 245 k-points): from 11 s (bands at 95 k-points) to 57 s (bands at 320 k-points) on 16 vCPUs (Intel Xeon), summing to 1.8 min.", "BoltzTraP2, band interpolation and Boltzmann transport, 3 runs (12 atoms, 9 bands): from 7 s (48 irreducible k-points) to 8 s (231 irreducible k-points) on 4 vCPUs (AMD EPYC), summing to 22 s.", "Together these used 31 vCPU-minutes."]}}